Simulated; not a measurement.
{"formula": "In3Ga2F9", "space_group": "R-3c", "property": "relaxed structure and formation energy", "method": {"name": "r²SCAN", "program": "dft", "known_error": "On oxides and halides in our tests, it missed measured formation enthalpies by 0.07 eV per atom and volumes by 1% on average. Its competing phases and elements may have used any of our builds. Put on one zero, their energies agreed within 0.13 meV per atom in nine of ten, but about one magnetic run in fifty ended in another state."}, "notes": ["A learned potential took the relaxation's first steps, and DFT finished it. No distortion of lower symmetry was looked for, except any that an order of spins or orbitals brings, so the crystal may be unstable against one.", "The hull is built from a list of measured and predicted phases of these elements, in the same method. Most of those were relaxed by a learned potential and then loosely by DFT, which in a few left the potential's cell as it was.", "A label such as F1 counts that element's sites, in the structure's order.", "The formation energy is relative to tetragonal In, α-Ga and F₂ molecules.", "Our list of phases has no other structure of this formula, so none was compared.", "The gap of a halide in r²SCAN is typically 25 to 35% too narrow, by our tests."], "values": {"formation_energy_eV_per_atom": -2.396, "energy_above_hull_meV_per_atom": 67, "cohesive_energy_eV_per_atom": 3.88, "band_gap_eV": 3.62, "gap_is_direct": false, "least_direct_gap_eV": 3.71, "density_g_per_cm3": 4.72, "volume_Å3_per_atom": 16.47, "magnetic_order": "none", "dimensions_of_bonding": 3, "is_polar": false, "nearest_neighbours_Å": {"Ga–F": 1.84, "In–F": 2.53}, "neighbours": {"In": "2 F at 2.53 Å (78° apart) [4 more F at 3.06 Å]", "Ga": "6 F (3 at 1.84 and 3 at 1.99 Å) [GaF₆ octahedron, angles 77 to 99°]", "F1": "2 Ga at 1.99 Å (89° apart)", "F2": "1 Ga at 1.84 Å and 1 In at 2.53 Å (Ga–F–In 104°)"}, "shortest_distances_of_other_pairs_Å": {"Ga–Ga": 2.78, "In–Ga": 3.46}, "lowest_mixture_of_other_formulas": [{"formula": "InGaF4", "space_group": "C2/c", "share_of_atoms": 0.643, "formation_energy_eV_per_atom": -2.561, "structure_is_from": "OQMD"}, {"formula": "InGaF6", "space_group": "R-3", "share_of_atoms": 0.286, "formation_energy_eV_per_atom": -2.859, "structure_is_from": "Alexandria"}, {"formula": "In", "share_of_atoms": 0.071}], "energy_above_that_mixture_meV_per_atom": 67}, "structure": {"cell": {"a": 10.556, "c": 14.336}, "sites": [["In", "18e", 0.3772, 0, 0.25], ["Ga", "12c", 0, 0, 0.1531], ["F", "18e", 0.8652, 0, 0.25], ["F", "36f", 0.0165, 0.1603, 0.0912]], "relaxed_in": "r²SCAN", "before_relaxation": {"source": "a calculated one from the Alexandria database", "space_group": "R-3c", "cell": {"a": 10.596, "c": 14.846}, "sites": [["In", "18e", 0.3652, 0, 0.25], ["Ga", "12c", 0, 0, 0.1542], ["F", "18e", 0.8631, 0, 0.25], ["F", "36f", 0.0085, 0.1593, 0.095]]}}, "notes_on_the_results": {"notes": ["Through its 6 F, Ga shares a face with 1 Ga. That count leaves out In.", "No moments survive from a start with parallel spins.", "The band gap is indirect, from Γ to a point near k = (0, 0, 0.99). The least direct gap lies at a point near k = (0, 0, 0.93). Here k is in the reciprocal axes of the conventional cell."]}, "run_times": {"relaxation_and_ground_state": ["The learned potential PET-MAD, first guess at the structure, which DFT may not use (28 atoms): 16 s on 4 vCPUs (AMD EPYC).", "r²SCAN single point (28 atoms, 3×3×3 k-mesh, spin-polarised): 22 s on 4 vCPUs (Intel Xeon).", "r²SCAN relaxation, 2 runs (28 atoms): 9 s (108 k-points, 2 steps) and 15 s (3×3×3 k-mesh, 9 steps) on 16 vCPUs (AMD EPYC).", "r²SCAN single point with band energies, 2 runs (28 atoms, 3×3×3 k-mesh): 10 s (bands at 21 k-points) and 11 s (bands at 30 k-points) on 16 vCPUs (AMD EPYC).", "Together these used 15 vCPU-minutes."]}}